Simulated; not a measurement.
{"material": "amorphous Hf₀.₆Si₀.₄O₁.₇₁N₀.₁₉ on 4H-SiC", "family": "amorphous insulators on GaN and silicon carbide", "design": {"channel": "4H-SiC", "host": "Hf", "guest": "Si", "share": 0.4, "nitrogen": 0.1}, "what": "one cell of amorphous Hf₀.₆Si₀.₄O₁.₇₁N₀.₁₉", "formula": "Hf21N6O61Si14", "method": "Quenched from the melt with the learned potential PET-MAD, which also gave the vibrations, and relaxed with its cell in r²SCAN (our DFT code). The gap with vibrations is from one snapshot, so its difference from the gap at rest is noisy. A gap is at Γ. It passes over one filled level for every 20 anions, and up to as many empty ones that are spread over fewer than ten atoms. The optical permittivity is from r²SCAN in VASP.", "check_against_measurements": {"summary": "Barriers for holes were compared with 18 photoemission values from three groups, mostly of simple oxides on GaN. A change of insulator within one group's values was 0.63 eV off, against 1.03 eV for predicting no change, but among the metal oxides alone it was hardly better than predicting no change. Barriers for electrons failed the same check (1.6 eV off, no better than no change), and oxynitrides, the interface's own dipole and the other properties are unchecked.", "properties": {"barrier for holes": {"bar": "missed, with an error in a change of 0.63 eV, where 0.5 was allowed and predicting no change gives 1.03", "least_change_taken_as_resolved": "0.65 eV"}}, "failed": {"barrier for electrons": "an error in a change of 1.63 eV, against a bar of 0.50 and 1.60 for predicting no change"}}, "known_limit": "Against 12 measured cases on GaN and SiC, ten of this method's conduction edges were within about 0.8 eV, as often high as low. MgO's was about 3 eV too low, and that of an oxide of Al and Ti 1.5 eV too high. So a change in the barrier for electrons between insulators was no better than predicting none.", "caveats": ["By our own rule, a cell is partly crystallised if its cations' strongest Bragg peak is over half a perfect crystal's. Glassy ones have 0.15 to 0.4 of it, and some lie between.", "The hybrid's gaps of these glasses can miss those of real films by about 2 eV either way. Silica's is 9.9 eV against a measured 8.9 (Afanas'ev and Stesmans, 2000), and MgO's barriers on GaN are 2.3 eV for holes and 0.1 for electrons, against a measured 1.2 and 2.8 (Supardan and colleagues, 2019)."], "quench_ps": 13.8, "partly_crystallised": false, "density_g_cm3": 5.927, "optical_permittivity_zz": 3.347, "gap_ev": {"r2scan": 4.061, "hse06": 5.027, "dielectric_dependent_pbe0": 6.22, "dielectric_dependent_pbe0_with_vibrations": 6.196}, "cations": {"Hf": {"anions_around": 6.095, "median_bond_angstrom": 2.125}, "Si": {"anions_around": 4.0, "median_bond_angstrom": 1.631}}, "largest_force_left_ev_angstrom": 0.028, "structure_from_learned_potential": {"lattice_angstrom": [[11.326, 0.0, 0.0], [0.0, 11.326, 0.0], [0.0, 0.0, 11.326]], "sites_fractional": [["O", 0.2997, 0.9409, 0.9679], ["Hf", 0.6211, 0.2821, 0.6105], ["Hf", 0.0566, 0.0359, 0.7893], ["O", 0.1019, 0.4666, 0.2916], ["Hf", 0.3087, 0.8544, 0.6099], ["O", 0.0136, 0.0472, 0.1182], ["O", 0.064, 0.9237, 0.9305], ["Hf", 0.742, 0.5356, 0.9941], ["O", 0.2076, 0.9657, 0.7283], ["O", 0.6362, 0.6279, 0.6276], ["Hf", 0.0354, 0.1019, 0.492], ["O", 0.0729, 0.6597, 0.9944], ["O", 0.9636, 0.3095, 0.9152], ["O", 0.7291, 0.4171, 0.6135], ["Si", 0.51, 0.6086, 0.5648], ["Hf", 0.2078, 0.7674, 0.9633], ["O", 0.2512, 0.1468, 0.5148], ["N", 0.5962, 0.6069, 0.0723], ["Hf", 0.1136, 0.8232, 0.3013], ["O", 0.8898, 0.0407, 0.8415], ["O", 0.4159, 0.9857, 0.6528], ["Hf", 0.8253, 0.8237, 0.3217], ["O", 0.271, 0.49, 0.4453], ["O", 0.4832, 0.2781, 0.4766], ["N", 0.4341, 0.0728, 0.315], ["O", 0.2542, 0.1422, 0.1663], ["O", 0.235, 0.3647, 0.6426], ["O", 0.5249, 0.3059, 0.7457], ["O", 0.1594, 0.8699, 0.5038], ["O", 0.9536, 0.2707, 0.1581], ["Si", 0.0296, 0.8337, 0.5569], ["Si", 0.4287, 0.7001, 0.7768], ["Si", 0.3929, 0.9264, 0.3103], ["N", 0.8679, 0.1233, 0.4514], ["O", 0.2277, 0.355, 0.8591], ["O", 0.0676, 0.1993, 0.3463], ["O", 0.2586, 0.929, 0.2613], ["Si", 0.1507, 0.5482, 0.3984], ["O", 0.9705, 0.74, 0.218], ["Hf", 0.551, 0.6651, 0.2472], ["O", 0.3271, 0.6798, 0.0456], ["O", 0.7424, 0.8975, 0.4538], ["O", 0.0221, 0.9803, 0.3467], ["O", 0.8201, 0.146, 0.0186], ["O", 0.1997, 0.3337, 0.0694], ["Si", 0.3742, 0.1832, 0.2362], ["Hf", 0.4322, 0.095, 0.4961], ["O", 0.4462, 0.3804, 0.9667], ["O", 0.4719, 0.8222, 0.2528], ["Si", 0.2256, 0.2217, 0.6345], ["Hf", 0.0674, 0.3484, 0.7802], ["O", 0.4416, 0.5114, 0.2269], ["Si", 0.9989, 0.5962, 0.6257], ["Si", 0.9603, 0.689, 0.0787], ["N", 0.4194, 0.7093, 0.6245], ["Hf", 0.4176, 0.4311, 0.3915], ["O", 0.3074, 0.7793, 0.8005], ["O", 0.9621, 0.7829, 0.4423], ["Si", 0.743, 0.5458, 0.6753], ["Si", 0.2373, 0.2525, 0.9612], ["O", 0.39, 0.9087, 0.4543], ["N", 0.4213, 0.5652, 0.8356], ["O", 0.8212, 0.9632, 0.2043], ["O", 0.711, 0.9341, 0.9386], ["Si", 0.4862, 0.2519, 0.0099], ["Hf", 0.3583, 0.0338, 0.8204], ["O", 0.7364, 0.1755, 0.7039], ["O", 0.1865, 0.6775, 0.3538], ["Hf", 0.1813, 0.0017, 0.0848], ["O", 0.3149, 0.3001, 0.3014], ["Hf", 0.1322, 0.3116, 0.229], ["Hf", 0.8914, 0.9582, 0.0095], ["O", 0.5364, 0.0139, 0.8448], ["Hf", 0.3859, 0.4084, 0.7533], ["Hf", 0.4367, 0.548, 0.0269], ["Hf", 0.7124, 0.1084, 0.8651], ["O", 0.3267, 0.1844, 0.7296], ["O", 0.1562, 0.1387, 0.9218], ["O", 0.1444, 0.8328, 0.1204], ["O", 0.7484, 0.5439, 0.8183], ["Hf", 0.7568, 0.0228, 0.5687], ["O", 0.77, 0.3694, 0.0326], ["O", 0.4615, 0.4735, 0.5922], ["Si", 0.8796, 0.2784, 0.031], ["O", 0.8775, 0.7867, 0.015], ["N", 0.0776, 0.1936, 0.6717], ["O", 0.8823, 0.571, 0.0851], ["O", 0.8587, 0.6087, 0.6193], ["Hf", 0.9173, 0.1051, 0.2639], ["O", 0.9788, 0.9575, 0.6168], ["O", 0.5436, 0.7765, 0.8301], ["O", 0.7008, 0.9275, 0.7146], ["O", 0.0541, 0.5494, 0.5037], ["O", 0.7138, 0.7005, 0.2879], ["O", 0.6051, 0.105, 0.5377], ["O", 0.517, 0.5963, 0.4203], ["Si", 0.6214, 0.8945, 0.8287], ["O", 0.6053, 0.2085, 0.9562], ["O", 0.0496, 0.7303, 0.6546], ["O", 0.0308, 0.5063, 0.731], ["O", 0.4769, 0.2359, 0.1505], ["O", 0.3675, 0.1804, 0.9562]]}, "structure_after_r2scan": {"lattice_angstrom": [[11.33, -0.138, 0.165], [-0.138, 11.679, -0.05], [0.165, -0.05, 11.018]], "sites_fractional": [["O", 0.2985, 0.9431, 0.9675], ["Hf", 0.6255, 0.2792, 0.6053], ["Hf", 0.0591, 0.0306, 0.7908], ["O", 0.0993, 0.4528, 0.2961], ["Hf", 0.3164, 0.854, 0.6116], ["O", 0.0132, 0.0509, 0.1191], ["O", 0.062, 0.9278, 0.934], ["Hf", 0.7357, 0.5224, 0.9954], ["O", 0.2141, 0.9646, 0.728], ["O", 0.6377, 0.6178, 0.6266], ["Hf", 0.0417, 0.0898, 0.4947], ["O", 0.0704, 0.6691, 0.99], ["O", 0.9663, 0.3027, 0.9199], ["O", 0.73, 0.4144, 0.5957], ["Si", 0.5128, 0.6116, 0.5604], ["Hf", 0.212, 0.7695, 0.9667], ["O", 0.2458, 0.1408, 0.5056], ["N", 0.5927, 0.6063, 0.0687], ["Hf", 0.1127, 0.8181, 0.3046], ["O", 0.8903, 0.0436, 0.8451], ["O", 0.4255, 0.9845, 0.6565], ["Hf", 0.8269, 0.8274, 0.3264], ["O", 0.2722, 0.4998, 0.4388], ["O", 0.4845, 0.2799, 0.478], ["N", 0.4347, 0.0777, 0.3112], ["O", 0.2591, 0.1436, 0.1622], ["O", 0.2347, 0.3579, 0.6331], ["O", 0.5266, 0.3217, 0.7388], ["O", 0.1661, 0.8485, 0.5054], ["O", 0.9535, 0.2657, 0.1674], ["Si", 0.0331, 0.8235, 0.565], ["Si", 0.4298, 0.7024, 0.7768], ["Si", 0.3931, 0.9344, 0.3056], ["N", 0.8739, 0.1188, 0.4623], ["O", 0.229, 0.3466, 0.8535], ["O", 0.0715, 0.1831, 0.344], ["O", 0.2563, 0.9331, 0.2646], ["Si", 0.1503, 0.5466, 0.3908], ["O", 0.9649, 0.7426, 0.217], ["Hf", 0.5466, 0.6762, 0.2423], ["O", 0.3267, 0.6816, 0.0472], ["O", 0.7415, 0.8963, 0.4638], ["O", 0.0165, 0.9698, 0.3487], ["O", 0.8143, 0.1475, 0.0285], ["O", 0.2014, 0.3299, 0.0697], ["Si", 0.3763, 0.1864, 0.2353], ["Hf", 0.4307, 0.0984, 0.4997], ["O", 0.4502, 0.3876, 0.9633], ["O", 0.4691, 0.8303, 0.2471], ["Si", 0.2269, 0.2189, 0.6278], ["Hf", 0.0683, 0.3436, 0.777], ["O", 0.4333, 0.5155, 0.224], ["Si", 0.0, 0.5924, 0.6324], ["Si", 0.9533, 0.6966, 0.0729], ["N", 0.4311, 0.7165, 0.6206], ["Hf", 0.4166, 0.4339, 0.3904], ["O", 0.3074, 0.7772, 0.798], ["O", 0.9608, 0.7792, 0.4492], ["Si", 0.7408, 0.5351, 0.6696], ["Si", 0.2398, 0.2495, 0.9591], ["O", 0.3915, 0.9182, 0.4534], ["N", 0.4163, 0.5685, 0.8309], ["O", 0.8205, 0.9629, 0.2089], ["O", 0.7049, 0.9376, 0.9543], ["Si", 0.4902, 0.2624, 0.0018], ["Hf", 0.3585, 0.0402, 0.8209], ["O", 0.7316, 0.1762, 0.706], ["O", 0.1786, 0.6686, 0.3303], ["Hf", 0.1799, 0.0025, 0.0892], ["O", 0.3156, 0.2987, 0.3053], ["Hf", 0.1338, 0.3034, 0.2335], ["Hf", 0.8877, 0.9594, 0.0151], ["O", 0.5305, 0.0142, 0.8636], ["Hf", 0.3861, 0.4142, 0.7476], ["Hf", 0.4308, 0.5487, 0.0301], ["Hf", 0.7133, 0.1061, 0.8705], ["O", 0.3368, 0.181, 0.7097], ["O", 0.1662, 0.1332, 0.9205], ["O", 0.1425, 0.8372, 0.1223], ["O", 0.7395, 0.5219, 0.8158], ["Hf", 0.7493, 0.0265, 0.5716], ["O", 0.7754, 0.3675, 0.049], ["O", 0.4512, 0.4832, 0.584], ["Si", 0.8788, 0.275, 0.0404], ["O", 0.876, 0.7937, 0.0117], ["N", 0.0809, 0.1871, 0.6744], ["O", 0.8727, 0.5816, 0.074], ["O", 0.8603, 0.6004, 0.6238], ["Hf", 0.9157, 0.1029, 0.2698], ["O", 0.9929, 0.9485, 0.6232], ["O", 0.5397, 0.7813, 0.8377], ["O", 0.6962, 0.9418, 0.7287], ["O", 0.0577, 0.5553, 0.5042], ["O", 0.7069, 0.717, 0.2809], ["O", 0.6058, 0.1078, 0.529], ["O", 0.523, 0.5977, 0.4125], ["Si", 0.6142, 0.8996, 0.8447], ["O", 0.6097, 0.222, 0.9434], ["O", 0.0448, 0.7242, 0.6667], ["O", 0.032, 0.4983, 0.7321], ["O", 0.4792, 0.2434, 0.1464], ["O", 0.3731, 0.1899, 0.9474]]}, "run_times": ["r²SCAN and HSE06 on the channel's crystal in our DFT code (8 atoms): 8 s on 16 vCPUs (Intel Xeon).", "melt, quench and vibrations of the glass with PET-MAD, 6 runs (102 atoms): 2,027 to 3,447 s each on 4 vCPUs (AMD EPYC).", "r²SCAN relaxation of the glass in our DFT code, 6 runs (102 atoms): 190 to 937 s each on 16 vCPUs (AMD EPYC, Intel Xeon).", "levels of the glass in our DFT code, once with HSE06 and twice with dielectric-dependent PBE0, 6 runs (102 atoms): 334 to 642 s each on 16 vCPUs (AMD EPYC).", "melt and quench of the insulator on the channel with PET-MAD, 10 runs (281 atoms): 1,062 to 3,410 s each on 16 vCPUs (AMD EPYC, Intel Xeon).", "r²SCAN relaxation of the stack in our DFT code, 10 runs (377 atoms): 217 to 727 s each on 16 vCPUs (AMD EPYC, Intel Xeon)."]}